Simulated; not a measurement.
{"formula": "Cs3PtH5", "space_group": "P4/mbm", "property": "Bader charges", "method": {"name": "r²SCAN, with Bader's analysis of the density", "program": "our DFT code", "known_error": "In our tests on over 100 crystals, our DFT code's and VASP's mean charges of an element differed by 0.01 e in the median, and by about 0.3 e at most, in perchlorates, where our DFT code's match a calculation with all the electrons."}, "notes": ["Sites are numbered by element in the order of the structure's list, and are given only where an element's atoms differ by 0.05 e or more.", "A Bader charge is not an oxidation state: in a salt it's usually smaller, and in an alloy it also counts how the atoms share the space.", "Our own script averages the atoms' charges, and gives any maximum of the density on a bond between two like atoms of a non-metal or metalloid to those atoms.", "The values leave out spin–orbit coupling.", "The remaining notes are on the crystal's structure and ground state.", "The gap in r²SCAN is typically 20 to 30% too narrow, by our tests."], "structure": {"cell": {"a": 8.142, "c": 6.247}, "sites": [["Cs", "2a", 0, 0, 0], ["Cs", "4h", 0.1839, 0.6839, 0.5], ["Pt", "2d", 0, 0.5, 0], ["H", "2b", 0, 0, 0.5], ["H", "8k", 0.3975, 0.8975, 0.1844]], "relaxed_in": "r²SCAN", "starting_structure": "a calculated one from the Materials Project"}, "values": {"mean_charges_e": {"Cs": 0.79, "Pt": -0.22, "H": -0.43}, "charges_of_unlike_sites_e": {"H1": -0.75, "H2": -0.35}, "mean_basin_volumes_Å3": {"Cs": 38.7, "Pt": 31.7, "H": 11.8}}, "ground_state": {"method": "r²SCAN", "program": "our DFT code", "energy_above_hull_meV_per_atom": 3, "magnetic_order": "none"}, "run_times": {"this_property": ["Our DFT code, r²SCAN single point with Bader charges (18 atoms, 96 k-points): 15 s on 4 vCPUs (AMD EPYC)."]}}